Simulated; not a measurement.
{"material": "CaAu4Cd2", "space_group": "I4/mmm (139)", "method": "Plane-wave PAW DFT in our DFT code, on a perfect, fully ordered crystal, which may really be disordered, or stable only at another pressure or temperature. The main method, r²SCAN, relaxed it at 0 K within its space group, and searched its primitive cell for a lower electronic or magnetic state. Its Fermi surface is in r²SCAN, PBEsol, LAK (the meta-GGA of Lebeda, Aschebrock and Kümmel), HSE06 and r²SCAN with spin–orbit coupling, all from that structure and any moments, with no further search. Spin–orbit coupling is left out unless it's named. The interpolated bands were cut into sheets at a row of energies, for a thermal mean at 295 K, and Chambers's formula was summed over the electrons' semiclassical orbits on them, without magnetic breakdown. Except in any section on phonons, the scattering isn't calculated. Every state is assumed to have either the same mean free path λ or the same relaxation time, whose size then cancels from the weak-field Hall coefficient. In r²SCAN, PBEsol, LAK, HSE06 and r²SCAN with spin–orbit coupling the sheets are the program's coarser ones, since the run with the usual ones failed. The Hall tensors for assumed scattering in r²SCAN, PBEsol, LAK, HSE06 and r²SCAN with spin–orbit coupling, at 295 K, and any bands' parts of them, come instead from further runs, in which our own code summed the weak-field limit of Chambers's formula over the sheets' triangles, with no orbits. Those sheets were cut at the usual accuracy.", "definitions": "The Hall tensor R is that of E = (R B) × J, and is negative for electrons. Its mean is a third of its trace. The Hall density is 1/|eR|, from that mean, and counts the carriers only for a single round pocket. ρλ is the resistivity times an equal path, and its mean is that of the mean conductivity. The Hall mobility is the size of the mean R over the mean resistivity, so in an anisotropic metal it mixes directions. It's left out where the anisotropy is extreme, or puts it above the mobility for every choice of axes. The ballistic conductance is per area of the named plane. x lies along a, y in the plane of a and b, and z at right angles to both.", "tests": "Our tests, as shares of a Hall tensor's largest component (or of 0.5e-10 m³/C, if that is more), for assumed scattering: in the main method, finer meshes and sheets moved about 4,000 metals' tensors at 0 K by a median 0.3%, about one in 100 by over 10%, and the worst by 56%. Our own sum over the triangles stands in for the orbits where the usual sheets failed, where ρλ differs over tenfold between directions, or where the tensors at 0 and 295 K lie very far apart. In PBEsol, VASP with BoltzTraP2 repeated 131 cells of up to 8 atoms within a median 2.5% for equal paths and 5% for equal times, though a tenth were over about 20% off, and the worst 73%. The finer settings moved the mean transverse magnetoresistance at 100 T nm by a median 0.3% of itself and up to 20%, where it's over 0.001%. HSE06's k-mesh is twice as coarse as the others', and neither it nor the phonons' meshes were tested.", "lab_check": "Our Hall coefficients missed their lab check, which was fixed beforehand for equal paths. In 15 nonmagnetic compounds at room temperature, two of them silicides and none an aluminide, the main method's differed from the measured ones by a median 59%, with one sign wrong, and 5 of 14 elements' signs were wrong too. For equal times the compounds' differed by 57%, with no sign wrong. With the phonons' own scattering they differed by 39%, with no sign wrong, in the 14 that gave a value. Most of the measurements are of films or were read off figures, and three doubtful ones were left out. Other studies of three of our worst misses, which we looked for only afterwards, differ from those used by up to tenfold and lie nearer to ours, so these figures may overstate our errors up to twofold.", "doubts": ["Some of these results are doubtful; see the notes after them."], "with_the_phonons'_scattering": "Its phonons weren't calculated, so its stability is unchecked too.", "Hall_coefficient_at_295_K_for_assumed_scattering_1e-10_m3_C": {"r²SCAN": {"equal_mean_free_paths": {"field along a": -0.054, "field along c": 1.84, "mean": 0.577}, "equal_relaxation_times": {"field along a": 2.09, "field along c": 4.28, "mean": 2.82}}, "PBEsol": {"equal_mean_free_paths": {"field along a": -0.788, "field along c": 1.41, "mean": -0.054}, "equal_relaxation_times": {"field along a": 1.9, "field along c": 4.09, "mean": 2.63}}, "LAK": {"equal_mean_free_paths": {"field along a": -0.326, "field along c": 2.31, "mean": 0.553}, "equal_relaxation_times": {"field along a": 2.08, "field along c": 4.39, "mean": 2.85}}, "HSE06": {"equal_mean_free_paths": {"field along a": -0.226, "field along c": 0.59, "mean": 0.046}, "equal_relaxation_times": {"field along a": 1.92, "field along c": 3.3, "mean": 2.38}}, "r²SCAN with spin–orbit coupling": {"equal_mean_free_paths": {"field along a": 1.95, "field along c": 1.64, "mean": 1.85}, "equal_relaxation_times": {"field along a": 2.1, "field along c": 4.35, "mean": 2.85}}}, "its_mean_for_equal_paths": {"sign": "The methods disagree on its sign.", "range_across_methods_1e-10_m3_C": 1.9, "as_percent_of_their_mean_size": 310.0, "equal_times_give_the_opposite_sign_in": ["PBEsol"]}, "from_that_mean": {"r²SCAN": {"sign": "as of holes", "Hall_density_1e22_per_cm3": 10.8, "Hall_density_per_atom": 2.2, "Hall_mobility_for_each_nm_of_path_cm2_V_s": 0.364}, "LAK": {"sign": "as of holes", "Hall_density_1e22_per_cm3": 11.3, "Hall_density_per_atom": 2.29, "Hall_mobility_for_each_nm_of_path_cm2_V_s": 0.344}, "r²SCAN with spin–orbit coupling": {"sign": "as of holes", "Hall_density_1e22_per_cm3": 3.37, "Hall_density_per_atom": 0.685, "Hall_mobility_for_each_nm_of_path_cm2_V_s": 1.08}}, "by_band_in_r²SCAN_for_equal_paths": {"about": "The bands near the Fermi level, upwards in energy, but for those with next to no part. Two that a screw axis sticks together on a face of the zone count as one.", "bands": [{"percent_of_the_conductivity": 53.6, "part_of_the_mean_Hall_coefficient_1e-10_m3_C": 5.09}, {"percent_of_the_conductivity": 46.2, "part_of_the_mean_Hall_coefficient_1e-10_m3_C": -4.4}, {"percent_of_the_conductivity": 0.1, "part_of_the_mean_Hall_coefficient_1e-10_m3_C": -0.067}, {"percent_of_the_conductivity": 0.1, "part_of_the_mean_Hall_coefficient_1e-10_m3_C": -0.049}]}, "magnetoresistance": {"about": "The rise of the resistivity in a field, in % and to no finer than 0.001, for equal paths. It depends only on the field times the path. A mean is over fields and currents along x, y and z. These values have no lab check.", "transverse_mean": {"r²SCAN": {"100 T nm": 3.5, "1000 T nm": 64.0}, "PBEsol": {"100 T nm": 3.8, "1000 T nm": 66.0}, "LAK": {"100 T nm": 3.4, "1000 T nm": 63.0}, "HSE06": {"100 T nm": 3.8, "1000 T nm": 70.0}, "r²SCAN with spin–orbit coupling": {"100 T nm": 3.2, "1000 T nm": 66.0}}, "longitudinal_mean": {"r²SCAN": {"100 T nm": 2.4, "1000 T nm": 27.0}, "PBEsol": {"100 T nm": 2.4, "1000 T nm": 27.0}, "LAK": {"100 T nm": 2.3, "1000 T nm": 27.0}, "HSE06": {"100 T nm": 2.5, "1000 T nm": 30.0}, "r²SCAN with spin–orbit coupling": {"100 T nm": 1.8, "1000 T nm": 24.0}}, "in_r²SCAN_at_100_T_nm": {"field along x": {"current along x": 1.9, "current along y": 3.1, "current along z": 4.4}, "field along y": {"current along x": 3.1, "current along y": 1.9, "current along z": 4.4}, "field along z": {"current along x": 3.1, "current along y": 3.1, "current along z": 3.2}}}, "Fermi_surface": {"r²SCAN": {"rho_lambda_1e-16_ohm_m2": {"along a": 15.3, "along c": 17.2, "mean": 15.9}, "mean_speed_1e5_m_s": 10.2, "ballistic_conductance_1e15_S_m2": {"(001)": 0.453, "(100)": 0.491, "(110)": 0.478, "(101)": 0.464, "(111)": 0.47}}, "PBEsol": {"rho_lambda_1e-16_ohm_m2": {"along a": 14.9, "along c": 16.9, "mean": 15.5}, "mean_speed_1e5_m_s": 9.59, "ballistic_conductance_1e15_S_m2": {"(001)": 0.463, "(100)": 0.504, "(110)": 0.49, "(101)": 0.474, "(111)": 0.482}}, "LAK": {"rho_lambda_1e-16_ohm_m2": {"along a": 15.4, "along c": 17.5, "mean": 16.1}, "mean_speed_1e5_m_s": 10.4, "ballistic_conductance_1e15_S_m2": {"(001)": 0.445, "(100)": 0.485, "(110)": 0.473, "(101)": 0.457, "(111)": 0.464}}, "HSE06": {"rho_lambda_1e-16_ohm_m2": {"along a": 14.5, "along c": 16.3, "mean": 15.1}, "mean_speed_1e5_m_s": 10.9, "ballistic_conductance_1e15_S_m2": {"(001)": 0.484, "(100)": 0.518, "(110)": 0.503, "(101)": 0.485, "(111)": 0.492}}, "r²SCAN with spin–orbit coupling": {"rho_lambda_1e-16_ohm_m2": {"along a": 16.1, "along c": 19.4, "mean": 17.1}, "mean_speed_1e5_m_s": 9.61, "ballistic_conductance_1e15_S_m2": {"(001)": 0.406, "(100)": 0.457, "(110)": 0.451, "(101)": 0.426, "(111)": 0.436}}}, "at_0_K": {"Hall_coefficient_1e-10_m3_C": {"r²SCAN": {"equal_mean_free_paths": {"field along a": 3.07, "field along c": 2.04, "mean": 2.73}, "equal_relaxation_times": {"field along a": 2.56, "field along c": 4.52, "mean": 3.22}}}, "largest_change_of_a_component_with_finer_meshes_and_sheets_in_r²SCAN": {"equal_mean_free_paths": {"1e-10_m3_C": 0.008, "percent_of_the_largest_component": 0.2}, "equal_relaxation_times": {"1e-10_m3_C": 0.006, "percent_of_the_largest_component": 0.1}}}, "copper_calculated_likewise": {"Hall_coefficient_at_295_K_1e-10_m3_C": {"with_the_phonons'_scattering": {"r²SCAN": -0.399, "PBEsol": -0.389, "RPBE": -0.477}, "equal_mean_free_paths": {"r²SCAN": -0.357, "PBEsol": -0.358, "LAK": -0.35, "HSE06": -0.375}, "equal_relaxation_times": {"r²SCAN": -0.452, "PBEsol": -0.453, "LAK": -0.444, "HSE06": -0.472}}, "transverse_magnetoresistance_at_100_T_nm_percent": {"r²SCAN": 0.027, "PBEsol": 0.027, "LAK": 0.027, "HSE06": 0.028}}, "structure_in_r²SCAN": {"conventional_cell": {"lengths_A": [7.1538, 7.1538, 5.5549], "angles_deg": [90.0, 90.0, 90.0]}, "primitive_vectors_A": [[-3.5769, 3.5769, 2.7774], [3.5769, -3.5769, 2.7774], [3.5769, 3.5769, -2.7774]], "fractional_sites": [["Ca", 0.0, 0.0, 0.0], ["Au", 0.3032, 0.3032, 0.6063], ["Au", 0.6968, 0.6968, 0.3937], ["Au", 0.3032, 0.6968, 0.0], ["Au", 0.6968, 0.3032, 0.0], ["Cd", 0.75, 0.25, 0.5], ["Cd", 0.25, 0.75, 0.5]]}, "notes_on_the_results": {"doubts": ["For a field along at least one axis, the Hall coefficient's sign depends on the scattering.", "In r²SCAN its bands' parts of the mean Hall coefficient for equal paths nearly cancel, so unequal scattering could change even its sign.", "In HSE06 the Hall tensor's terms change sharply with energy, which our row of energies may not resolve, so at 295 K it may be 10% off or more."]}, "run_times": ["r²SCAN relaxation of the crystal, with a search for lower electronic states, in our DFT code (7 atoms): 481 s on 32 vCPUs (AMD EPYC 9755).", "r²SCAN Fermi sheets at 295 K, with their orbits in a magnetic field, in our DFT code, in which at least one calculation stopped for want of memory, 2 runs: 74 to 118 s each on 16 vCPUs (Intel Xeon).", "r²SCAN Fermi sheets at 295 K, with their orbits in a magnetic field, in our DFT code (7 atoms): 243 s on 32 vCPUs (AMD EPYC 9755).", "r²SCAN Fermi sheets at 0 K, with their orbits in a magnetic field, in our DFT code, 2 runs (7 atoms): 142 to 143 s each on 16 vCPUs (AMD EPYC, Intel Xeon).", "PBEsol Fermi sheets at 295 K, with their orbits in a magnetic field, in our DFT code, in which at least one calculation stopped for want of memory, 2 runs: 49 to 56 s each on 16 vCPUs (AMD EPYC, Intel Xeon).", "PBEsol Fermi sheets at 295 K, with their orbits in a magnetic field, in our DFT code (7 atoms): 175 s on 32 vCPUs (Intel Xeon).", "LAK Fermi sheets at 295 K, with their orbits in a magnetic field, in our DFT code, in which at least one calculation stopped for want of memory: 87 s on 16 vCPUs (Intel Xeon).", "LAK Fermi sheets at 295 K, with their orbits in a magnetic field, in our DFT code (7 atoms): 247 s on 16 vCPUs (Intel Xeon).", "HSE06 Fermi sheets at 295 K, with their orbits in a magnetic field, in our DFT code, in which at least one calculation stopped for want of memory, 2 runs: 225 to 407 s each on 16 vCPUs (Intel Xeon).", "HSE06 Fermi sheets at 295 K, with their orbits in a magnetic field, in our DFT code (7 atoms): 80 s on 32 vCPUs (AMD EPYC).", "r²SCAN with spin–orbit coupling Fermi sheets at 295 K, with their orbits in a magnetic field, in our DFT code, in which at least one calculation stopped for want of memory: 166 s on 16 vCPUs (AMD EPYC).", "r²SCAN with spin–orbit coupling Fermi sheets at 295 K, with their orbits in a magnetic field, in our DFT code (7 atoms): 133 s on 16 vCPUs (Intel Xeon).", "r²SCAN Fermi sheets at 295 K, for the sum over their triangles, in our DFT code (7 atoms): 2,439 s on 16 vCPUs (Intel Xeon).", "PBEsol Fermi sheets at 295 K, for the sum over their triangles, in our DFT code (7 atoms): 1,335 s on 16 vCPUs (AMD EPYC).", "LAK Fermi sheets at 295 K, for the sum over their triangles, in our DFT code (7 atoms): 1,283 s on 16 vCPUs (AMD EPYC).", "HSE06 Fermi sheets at 295 K, for the sum over their triangles, in our DFT code (7 atoms): 2,547 s on 16 vCPUs (AMD EPYC).", "r²SCAN with spin–orbit coupling Fermi sheets at 295 K, for the sum over their triangles, in our DFT code (7 atoms): 2,431 s on 16 vCPUs (Intel Xeon)."]}